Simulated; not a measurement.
{"material": "amorphous Mo₇₂Ni₂₈", "nominal_atomic_percent": {"Mo": 72.0, "Ni": 28.0}, "how_its_cells_were_made": "The learned potential PET-MAD-S 1.6 cooled 6 melts of about 100 atoms (starting temperature 1800 to 2000 K) at 14 to 48 K/ps, with its pressure corrected to DFT's, to 45% of their starting temperature, and then to 300 K in a few ps. VASP, in r²SCAN at one k-point, without spin, then relaxed each glass's atoms and volume at 0 K. So fast a quench leaves more disorder than a real glass has, and the composition may really crystallise or unmix.", "cells": 6, "density": {"method": "The volume that VASP's r²SCAN gave after the learned potential's quench.", "known_error": "Against 31 measured amorphous metals it was 3% high on average, and its root-mean-square error in a change was 9%.", "g_per_cm3": 9.84}, "resistivity": {"method": "Calculated by the Kubo–Greenwood formula, in r²SCAN without spin, by our plane-wave PAW DFT code, at 500 eV on a shifted 3×3×3 mesh. The formula's delta function is broadened to a half-width of 0.1 eV at 1/e of its height. The cells' conductivities are averaged over the axes and then over the cells. The structure is VASP's relaxed one, with no thermal motion, so the temperature enters only by the Fermi function. Spin–orbit coupling, localisation beyond the cell, and a real sample's impurities, voids and surfaces are left out.", "known_error": "It narrowly missed our bar on 93 measured amorphous metals with under 40% of Mn, Fe and Co. It was about 10% low on average, and the root-mean-square error of the logarithm was 26% (32% among films), against 53% for one constant. By a split made afterwards, the 71 that are based on transition metals give 21% against 28%, with 83% of clearly different pairs in the right order, where our bar is 85%. All ten that measure over 300 µΩ cm came out at 0.4 to 0.7 of that. Only one of the 93 held nitrogen, and none was a boride or phosphide of an early transition metal.", "numerical_tests": "In tests on other cells, a 4×4×4 mesh moved seven resistivities by −2 to +7%. In PBEsol, 200 atoms moved three glasses' by about 1%, and raised a better conductor's by 19%. Our own sum on VASP's matrix elements agreed within 3% in three cells, in r²SCAN and PBEsol.", "at_300_k_microohm_cm": 106.0, "its_standard_error_over_the_cells": 2.0, "by_cell_microohm_cm": {"1": 103.0, "2": 108.0, "3": 102.0, "4": 104.0, "5": 112.0, "6": 109.0}, "at_other_broadenings_microohm_cm": {"0.05 eV": 107.0, "0.2 eV": 107.0, "0.4 eV": 106.0}, "notes_on_the_results": {"cautions": ["Among the checked alloys that were calculated at 100 to 200 µΩ cm, one constant did as well as this method (22%), so a small difference from another such alloy may not be real."]}}, "thermal_conductivity": {"method": "The electrons' part is from the same Kubo–Greenwood sums, in r²SCAN without spin, by our plane-wave PAW DFT code. The vibrations' part is by the harmonic theory of Allen and Feldman, in r²SCAN without spin, by our plane-wave PAW DFT code. That relaxed the atoms of cells 1 and 2 again, and found the force constants by perturbation theory, at 500 eV and Γ with the levels smeared by 0.2 eV. They were interpolated to 4×4×4 wavevectors, and the theory's delta function was given a standard deviation of 0.56 meV. The structure is frozen at every temperature. Anharmonicity and the long free paths of sound waves are left out.", "known_error": "It failed our check on 17 totals from laboratories, with a root-mean-square error of the logarithm of 44%, against 42% for a guess from one resistivity for all. Without one paper's three Fe–Sn films, whose values are indirect, those are 27 and 39%. By a split made afterwards, the seven non-magnetic ones, all bulk glasses of Zr or Pd, give 9 and 15%, but are too few to judge by. The electrons' part has the resistivity's error. In five non-magnetic glasses the vibrations' part was 0.4 to 0.8 of what the measured total leaves after the Wiedemann–Franz law. Only room temperature was compared.", "total_at_300_k_w_per_m_k": 7.65, "electrons_part_at_300_k_w_per_m_k": 6.82, "their_lorenz_number_v2_per_k2": 2.41e-08, "vibrations_part_at_300_k_w_per_m_k": 0.84, "total_by_temperature_w_per_m_k": {"100 K": 2.93, "150 K": 4.2, "200 K": 5.38, "250 K": 6.53, "300 K": 7.65, "400 K": 9.89, "500 K": 12.1, "600 K": 14.4}}, "thermopower": {"method": "The same Kubo–Greenwood sums, in r²SCAN without spin, by our plane-wave PAW DFT code.", "known_error": "It isn't converged in the mesh or the broadening, and halving or doubling that flipped its sign in about a third of 270 alloys. In three papers' nine glasses, eight of them based on Ca or Ga, its sign was right, and its root-mean-square error was 4 µV/K, against 6 for guessing zero. It didn't follow their changes with composition.", "at_300_k_microvolt_per_k": 1.8, "its_standard_error_over_the_cells": 0.6, "at_other_broadenings_microvolt_per_k": {"0.05 eV": 1.3, "0.2 eV": 1.6}}, "density_of_states": {"method": "Our sums over the same levels, in r²SCAN without spin, by our plane-wave PAW DFT code, each broadened by exp(−x²/s²) with s = 0.15 eV, and counting both spins.", "known_error": "It wasn't checked against measurements. A measured Sommerfeld coefficient is larger than the bare one, by the electrons' coupling to vibrations and spins.", "at_the_fermi_level_per_ev_and_atom": 0.88, "bare_sommerfeld_coefficient_mj_per_k2_and_mole_of_atoms": 2.1, "by_depth_below_the_fermi_level_per_ev_and_atom": {"0.5 eV": 1.08, "1 eV": 1.28, "1.5 eV": 1.45, "2 eV": 1.53, "2.5 eV": 1.62, "3 eV": 1.68, "3.5 eV": 1.41, "4 eV": 1.08, "4.5 eV": 1.18, "5 eV": 0.78, "5.5 eV": 0.3, "6 eV": 0.16, "6.5 eV": 0.11, "7 eV": 0.08, "7.5 eV": 0.06, "8 eV": 0.02}}, "thermodynamics": {"method": "Our harmonic sums over the modes of cells 1 and 2, in r²SCAN without spin, by our plane-wave PAW DFT code, at constant volume and with no part for electrons or spins.", "known_error": "They weren't checked against measurements. They leave out anharmonicity, expansion, the glass transition and the configurational entropy.", "heat_capacity_j_per_g_k": {"100 K": 0.179, "150 K": 0.23, "200 K": 0.254, "250 K": 0.266, "300 K": 0.274, "400 K": 0.281, "500 K": 0.285, "600 K": 0.287}, "vibrational_entropy_at_300_k_j_per_k_and_mole_of_atoms": 32.7, "zero_point_energy_mev_per_atom": 32.1}, "notes_on_the_results": {"remarks": ["3 of the 6 melts showed Bragg peaks at first, and ended amorphous only when cooled again, faster."]}, "run_times": ["r²SCAN ground state and Kubo–Greenwood sums in our DFT code, 6 runs (100 atoms): 311 to 408 s each on 16 vCPUs (AMD EPYC).", "r²SCAN relaxation, perturbation theory and Allen–Feldman sums in our DFT code, 2 runs (100 atoms): 802 to 929 s each on 16 vCPUs (AMD EPYC)."]}